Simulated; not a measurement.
{"formula": "RbLaMgCl6", "space_group": "P-31c", "property": "electric field gradients and quadrupole couplings", "method": {"name": "r²SCAN+rVV10", "program": "dft", "known_error": "In our tests on 74 crystals, 83 quadrupole couplings of various elements lay typically 10% from the measured ones, and within 25% four times in five, though small ones can be far off."}, "notes": ["The gradients are for atoms at rest. Vzz is the tensor's principal value of largest size. A coupling is the size of eQVzz/h, for the isotope's tabulated quadrupole moment Q (Stone, IAEA, INDC(NDS)-0833, 2021).", "The remaining notes are on the crystal's structure and ground state.", "The gap of a halide in r²SCAN+rVV10 is typically 25 to 35% too narrow, by our tests."], "caution": "Some of these results are doubtful; see the notes after them.", "values": {"sites": {"Rb": {"Vzz_1e21_V_per_m2": -0.61, "asymmetry": 0.0, "isotope": "87Rb", "quadrupole_coupling_size_MHz": 1.96, "highest_NQR_line_MHz": 0.982}, "La": {"Vzz_1e21_V_per_m2": 5.55, "asymmetry": 0.0, "isotope": "139La", "quadrupole_coupling_size_MHz": 27.6, "highest_NQR_line_MHz": 5.92}, "Mg": {"Vzz_1e21_V_per_m2": -0.146, "asymmetry": 0.0, "isotope": "25Mg", "quadrupole_coupling_size_MHz": 0.702, "highest_NQR_line_MHz": 0.211}, "Cl": {"Vzz_1e21_V_per_m2": -3.52, "asymmetry": 0.87, "Vzz_axis": "at 90° to its shortest bond (to Mg)", "isotope": "35Cl", "quadrupole_coupling_size_MHz": 6.96, "highest_NQR_line_MHz": 3.89}}}, "structure": {"cell": {"a": 6.974, "c": 13.577}, "sites": [["Rb", "2b", 0, 0, 0], ["La", "2c", "1/3", "2/3", 0.25], ["Mg", "2d", "2/3", "1/3", 0.25], ["Cl", "12i", 0.0301, 0.3882, 0.6408]], "relaxed_in": "r²SCAN+rVV10", "starting_structure": "a calculated one from the Alexandria database"}, "ground_state": {"method": "r²SCAN+rVV10", "program": "dft", "energy_above_hull_meV_per_atom": 83, "magnetic_order": "none"}, "notes_on_the_results": {"notes": ["By Löwdin's projections, Cl's p orbital along the axis of Vzz holds 1.91 electrons, and the two across it 1.85 each on average. These counts move charge from anions to cations, so they compare only between sites with like neighbours, and to about 0.03 electron. In our tests an imbalance of under 0.2 electron followed the gradient poorly.", "Where the asymmetry is near 1, Vzz's sign and axis say little."]}, "run_times": {"this_property": ["r²SCAN+rVV10 single point with electric field gradients (18 atoms, 75 k-points): 13 s on 16 vCPUs (Intel Xeon).", "r²SCAN+rVV10 single point (18 atoms, 75 k-points): 14 s on 16 vCPUs (Intel Xeon).", "Together these used 7.2 vCPU-minutes."]}}